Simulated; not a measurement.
{"formula": "HfPd3", "space_group": "Pm-3m", "property": "orbital make-up of the electronic states", "method": {"name": "r²SCAN, with Löwdin's projections of the states", "program": "our DFT code", "known_error": "In our tests on 61 crystals, our DFT code and VASP agreed within 0.05 eV on a centre and 1 point on a share nine times in ten, but another choice of orbitals often changes a share by 10 to 60% of itself, and typically moves a centre by 0.1 eV, or by 0.3 for an early metal's d and 0.7 for a metal's p."}, "notes": ["Our DFT code projects the states on free atoms' orbitals, made orthogonal by Löwdin's method, and our own script averages over energy, so counts and shares are approximate.", "A shell's centre is the mean energy of the middle 80% of its filled states, over all its element's atoms, and its marks are the means around their 10% and 90% points. Its count includes its share of the bonds, so a formally empty shell has one too.", "Energies are from the Fermi level, and states are counted down to −12 eV, or −17 for Hf 5d. A shell may have gaps between its marks, so its centre is a mean and needn't be a level. Weight in a distant band can pull a mark far out, and the centre too.", "Densities of states are of both spins, and are converged to about 5%, except beside narrow peaks and in dips. Those at the Fermi level are averaged over about 0.1 eV, so beside a steep edge they take in its tail.", "These states are calculated without spin–orbit coupling, which would split Hf 5d."], "caution": "Some of these results are doubtful; see the notes after them.", "structure": {"cell": {"a": 3.981}, "sites": [["Hf", "1a", 0, 0, 0], ["Pd", "3c", 0, 0.5, 0.5]], "relaxed_in": "r²SCAN", "starting_structure": "a calculated one from the Materials Project"}, "values": {"filled_shells": {"Hf 5d": {"electrons_per_atom": 2.7, "centre_eV": -4.34, "lower_mark_eV": -6.4, "upper_mark_eV": -1.9}, "Pd 4d": {"electrons_per_atom": 9.2, "centre_eV": -4.35, "lower_mark_eV": -6.1, "upper_mark_eV": -2.5}}, "states_at_the_fermi_level_per_eV_per_atom": 0.13, "mean_states_per_eV_per_atom_in_ranges_from_the_fermi_level": {"−1.5 to 0 eV": 0.071, "−0.3 to 0 eV": 0.075, "0 to 0.3 eV": 0.37, "0 to 1.5 eV": 1.13}, "shares_at_the_fermi_level_percent": {"Hf 5d": 24, "Pd 4d": 16, "the rest": 60}, "states_at_the_fermi_level_per_eV_per_atom_of_its_element": {"Hf 5d": 0.12, "Pd 4d": 0.027}}, "ground_state": {"method": "r²SCAN", "program": "our DFT code", "energy_above_hull_meV_per_atom": 16, "magnetic_order": "none"}, "notes_on_the_results": {"notes": ["Within 1.5 eV of the Fermi level the density of states, per eV and atom and averaged over about 0.1 eV, is highest (2.33) at +0.45 eV. It stays above half of that from +0.33 to +0.68 eV. Within 1.5 eV of the Fermi level it is lowest (0.034) at −0.45 eV.", "The rest of the states lies in shells that aren't named, such as most elements' outer s, or in no orbital, as between the atoms. At the Fermi level it is so large that the named shells are a poor description. Most metals' empty p shells aren't projected on, so their neighbours' counts and shares take in part of that weight.", "The remaining notes are on the crystal's structure and ground state.", "The crystal lies 16 meV per atom above another structure of this formula, a measured one (COD 1523506) in space group P6_3/mmc."]}, "run_times": {"this_property": ["Our DFT code, r²SCAN single point with density of states (4 atoms, 9×9×9 k-mesh, 17×17×17 k-mesh for the density of states): 16 s on 4 vCPUs (Intel Xeon)."]}}